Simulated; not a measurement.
{"formula": "CdZn4O5", "space_group": "I-4m2", "property": "Seebeck coefficient against doping and temperature", "of": {"carriers": "electrons"}, "method": {"name": "Boltzmann equation at a constant relaxation time, on HSE06's bands with spin–orbit coupling, as our own script fitted them to its levels and r²SCAN's", "program": "The DFT code and BoltzTraP2 26.3.1", "known_error": "In our tests on 16 doped crystals with gaps under 1 eV in r²SCAN, it missed 66 measured coefficients by 20 μV/K in the median, and nine in ten by under 70. Our checks add no k-points between the lines that a note describes, so a value can occasionally be off by several times what they show, above all where many bands cross near an edge, as in a supercell."}, "notes": ["Each mass is that of one parabolic band with as many electrons and the same conductivity or Seebeck coefficient.", "The values without an axis are for grains of all orientations side by side.", "While one sign of carrier conducts, the coefficient depends on how the relaxation time changes with energy, and not on its length. The second set of values has scattering in proportion to the density of states, which in doped crystals missed measurements by more, nearly always falling short, and sometimes had the wrong sign.", "The highest power factor is sought among the dopings of 10¹⁷ to 10²¹ per cm³ that give the coefficient the carriers' own sign, and leave the Fermi level within 0.5 eV of the gap.", "Doping only moves the Fermi level in the static crystal's bands, which is crude at 10²¹ per cm³. Phonon drag and polarons are left out, and whether the crystal can be so doped or so heated isn't calculated.", "The remaining notes are on the crystal's structure and ground state.", "The gap of an oxide of Zn, Cd, In or tetravalent Sn in r²SCAN is often half the real one."], "caution": "Some of these results are doubtful; see the notes after them.", "values": {"net_doping_per_cm3": [1e+18, 1e+19, 1e+20, 1e+21], "seebeck_coefficient_microvolt_per_K": {"300 K": [-307, -132, -36, null], "600 K": [-399, -210, -70, null], "900 K": [-455, -262, -101, null]}, "seebeck_coefficient_with_scattering_by_density_of_states_microvolt_per_K": {"300 K": [-260, -92, -16, null], "600 K": [-346, -160, -34, null], "900 K": [-398, -206, -54, null]}, "seebeck_coefficient_by_axis_microvolt_per_K": {"a": {"300 K": [-308, -132, -37, null], "600 K": [-400, -211, -72, null], "900 K": [-457, -264, -105, null]}, "c": {"300 K": [-306, -131, -35, null], "600 K": [-397, -208, -67, null], "900 K": [-451, -257, -92, null]}}, "conductivity_over_relaxation_time_1e18_per_ohm_m_s": {"300 K": [0.12, 1.1, 9.2, null], "600 K": [0.11, 1.1, 9.0, null], "900 K": [0.1, 0.99, 8.6, null]}, "conductivity_over_relaxation_time_by_axis_1e18_per_ohm_m_s": {"a": {"300 K": [0.12, 1.1, 9.3, null], "600 K": [0.11, 1.1, 9.1, null], "900 K": [0.1, 1.0, 8.9, null]}, "c": {"300 K": [0.12, 1.1, 8.9, null], "600 K": [0.11, 1.0, 8.6, null], "900 K": [0.099, 0.97, 8.1, null]}}, "fermi_level_above_the_conduction_band_bottom_eV": {"300 K": [-0.02, 0.06, 0.29, null], "600 K": [-0.11, 0.03, 0.28, null], "900 K": [-0.22, -0.02, 0.27, null]}, "conductivity_mass_in_electron_masses": {"300 K": [0.24, 0.25, 0.31, null], "600 K": [0.26, 0.27, 0.31, null], "900 K": [0.28, 0.28, 0.33, null]}, "seebeck_mass_in_electron_masses": {"300 K": [0.23, 0.24, 0.26, null], "600 K": [0.24, 0.24, 0.26, null], "900 K": [0.25, 0.25, 0.26, null]}, "highest_power_factor_over_relaxation_time_1e10_W_per_m_K2_s": {"300 K": 1.9, "600 K": 5.3, "900 K": 9.4}, "doping_at_that_power_factor_per_cm3": {"300 K": 1e+19, "600 K": 3e+19, "900 K": 5e+19}, "seebeck_coefficient_at_that_power_factor_microvolt_per_K": {"300 K": -134, "600 K": -134, "900 K": -140}, "gap_of_these_bands_eV": 1.88}, "structure": {"cell": {"a": 3.276, "c": 23.46}, "sites": [["Cd", "2a", 0, 0, 0], ["Zn", "4e", 0, 0, 0.2028], ["Zn", "4e", 0, 0, 0.3914], ["O", "2c", 0, 0.5, 0.25], ["O", "4f", 0, 0.5, 0.0615], ["O", "4f", 0, 0.5, 0.6557]], "relaxed_in": "r²SCAN", "starting_structure": "a calculated one, made by putting other elements into a structure from the Materials Project or the Crystallography Open Database and relaxing it with the learned potential PET-OMat"}, "ground_state": {"method": "r²SCAN", "program": "dft", "energy_above_hull_meV_per_atom": 38, "magnetic_order": "none"}, "notes_on_the_results": {"notes": ["The bands are r²SCAN's, corrected by a fit to HSE06's own levels at 52 k-points. Near the edges the fit misses a point that is left out of it by about 5 meV, on average.", "The bands have a gap of 1.88 eV, against a gap of 0.70 eV in r²SCAN with spin–orbit coupling.", "Within 0.3 eV of their bottom, the conduction bands have minima at Γ (one valley).", "The sums count the calculated bands' states within 1.2 eV of the band edges, with BoltzTraP2's limit on the Fermi function's argument (fd._FD_XMAX) set to 60. For the second set, our script finds the mean squared velocity at each energy in bins of 0.005 meV, on up to eight randomly shifted k-meshes.", "BoltzTraP2 interpolated the bands from 384 k-points that symmetry leaves distinct, and misses further points near the edges by about 2 meV. The crystal's lattice planes lie up to 11.7 Å apart, so each k-point near a band edge was put on a line of 16 across the zone, at right angles to those planes. As a check, the sums were repeated with lines of half as many, and with a Fourier series that is smoother from one line to the next, each time with other random shifts. That changes the given tables of Seebeck coefficients and conductivities by 1% or less, with a coefficient's size taken as at least 86 μV/K and at most 500.", "A null Seebeck coefficient at one doping is where the Fermi level would lie over 0.5 eV beyond the gap, which wasn't calculated."]}, "run_times": {"this_property": ["r²SCAN+SOC single point with band energies, 8 runs (10 atoms, 243 k-points): from 11 s (bands at 6 k-points) to 72 s (bands at 144 k-points) on 16 vCPUs, summing to 3.9 min.", "Gaussian-process model of a hybrid's correction to the bands, 3 runs: 1 to 2 s each on 4 vCPUs (AMD EPYC), summing to 4 s.", "HSE06+SOC single point with band energies, 2 runs (10 atoms, 25 k-points, light settings): 79 s (bands at 20 k-points) and 3.0 min (bands at 26 k-points) on 16 vCPUs (AMD EPYC).", "BoltzTraP2, band interpolation and Boltzmann transport, 3 runs (10 atoms, 18 bands): from 18 s (216 irreducible k-points) to 24 s (384 irreducible k-points) on 4 vCPUs (AMD EPYC), summing to 64 s.", "BoltzTraP2, band interpolation and search for valleys (10 atoms, 18 bands, 102 irreducible k-points): 6 s on 4 vCPUs (AMD EPYC).", "Together these used 2.3 vCPU-hours."]}}